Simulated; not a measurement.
{"material": "amorphous Sn₄₇Zn₄₀In₁₃ oxide", "family": "amorphous oxide semiconductors", "design": {"base": "Sn", "second": "In", "second_percent": 13, "third": "Zn", "third_percent": 40, "fourth": null, "fourth_percent": 0}, "nominal_atomic_percent": {"In": 5.13, "O": 60.55, "Sn": 18.54, "Zn": 15.78}, "method": "One cell of this glass, which learned potentials quenched from the melt and DFT then relaxed. One cell's values scatter about the glass's. Springs kept the hot anions from pairing. So fast a quench leaves more disorder than a real glass has, and the composition may really crystallise or unmix. VASP then calculated the cells in r²SCAN+rVV10 at one k-point, without spin. A cell counts as relaxed if no force is over 0.15 eV/Å. A learned potential proposes how the ions follow a strain or a field, and directions in which it slides are pinned. That can leave one cell's modulus a fifth too high. The moduli are Voigt's averages, an upper bound. Neighbours are counted within 1.32 times the cation's usual distance to its three nearest anions, and their means are over the cations. The mean bond length averages each kind of bond's median. The formation energy is from the elements' crystals and molecules, whose runs had their own cutoff and k-meshes, with no correction. The electrons' responses are plain r²SCAN's. ε∞ is from our DFT code, by perturbation theory on a 3×3×3 mesh, with the cells as VASP had relaxed them. The ions' part of κ is VASP's, with Born charges from a finite field at one k-point. The spectrum is VASP's, of independent electrons on a 3×3×3 mesh, with the empty bands raised by HSE06's shift. Tauc's line is fitted where α is 30,000 to 200,000 per cm, and no gap is given where it ends well below the cells' lowest transitions. The index is at 633 nm, from our DFT code's ε∞, with that spectrum's dispersion.", "check_against_measurements": {"summary": "Against measurements on dense films and bulk glasses of oxides and oxynitrides, this method's mean error, and its root-mean-square error in a change, were: density 1% low and 5% (45 cases); Young's modulus 18% low and 21% (29 cases); index 1% high and 3% (34 cases); dielectric constant κ 3% low and 37% (76 cases); Tauc gap 13% low and 23% (31 cases, and 1 with no value). Over amorphous materials of all sorts, they were 1% high and 2% for 50 bond lengths, and 1% high and 13% for 53 coordination numbers. No formation energy or thermal conductivity was compared. Those cases had ε∞ from VASP's finite field at one k-point, so the index and κ with our DFT code's ε∞ haven't been compared with measurements.", "properties": {"density": {"bar": "met", "least_change_taken_as_resolved": "12%"}, "Young's modulus": {"bar": "missed, with an error in a change of 21% (23% among films), against a bar of 11% and 64% for predicting no change", "least_change_taken_as_resolved": "26%"}, "refractive index": {"bar": "missed, with an error in a change of 4.1% among films, against a bar of 3.5% and 19% for predicting no change", "least_change_taken_as_resolved": "7%"}, "dielectric constant κ": {"bar": "missed, with an error in a change of 37% (45% among films), against a bar of 15% and 90% for predicting no change", "least_change_taken_as_resolved": "57%"}, "mean bond length": {"bar": "missed, with an error in a change of 2.7% among films, against a bar of 2% and 22% for predicting no change", "least_change_taken_as_resolved": "4%"}, "mean coordination number": {"bar": "missed, with an error in a change of 13% (15% among films), against a bar of 10% and 69% for predicting no change", "least_change_taken_as_resolved": "17%"}}}, "atoms_in_the_cell": {"In": 4, "O": 60, "Sn": 19, "Zn": 16}, "density_g_per_cm3": 6.165, "youngs_modulus_gpa": 104.696, "mean_coordination": 5.128, "mean_bond_length_angstrom": 2.052, "formation_energy_ev_per_atom": -1.681, "static_dielectric_constant": 13.12, "refractive_index": 2.117, "bulk_modulus_gpa": 103.347, "shear_modulus_gpa": 39.325, "electronic_dielectric_constant": 4.22, "hse06_gap_between_levels_at_gamma_ev": 2.139, "failures": [], "structure_from_the_learned_potential": {"cubic_cell_side_angstrom": 10.856, "positions_angstrom": {"In": [[8.935, 9.581, 10.202], [9.992, 6.718, 7.775], [4.82, 5.188, 4.019], [2.091, 4.939, 6.3]], "O": [[6.969, 7.918, 1.996], [8.628, 7.906, 8.882], [7.841, 1.959, 2.567], [6.324, 6.167, 8.265], [2.013, 7.176, 0.939], [5.21, 10.48, 0.677], [2.063, 10.067, 2.207], [1.928, 10.4, 7.164], [9.284, 6.369, 1.258], [3.414, 2.163, 7.233], [5.005, 6.965, 10.541], [4.356, 8.431, 2.188], [2.716, 4.758, 8.283], [0.03, 1.809, 2.573], [3.318, 4.026, 4.897], [4.767, 8.674, 7.798], [0.095, 1.506, 7.773], [0.787, 3.197, 5.974], [5.242, 2.964, 3.295], [8.915, 7.355, 4.171], [7.002, 1.334, 5.468], [2.165, 1.152, 4.566], [8.172, 0.769, 9.483], [6.389, 2.124, 0.102], [2.754, 9.504, 10.172], [3.124, 6.143, 3.024], [9.025, 3.339, 5.058], [0.084, 5.804, 6.034], [5.59, 3.729, 8.525], [0.8, 7.484, 3.357], [5.493, 5.31, 1.946], [7.181, 8.914, 6.465], [10.521, 8.938, 0.947], [6.766, 9.359, 9.872], [6.137, 0.466, 7.795], [9.243, 10.765, 6.471], [10.407, 8.427, 6.358], [8.967, 0.073, 1.083], [7.438, 4.898, 0.005], [3.972, 1.064, 9.734], [10.255, 4.86, 8.812], [7.736, 4.876, 3.447], [7.233, 9.79, 4.07], [1.128, 0.778, 0.459], [8.283, 3.081, 7.732], [0.719, 4.868, 0.564], [3.552, 1.709, 1.755], [2.614, 6.94, 5.967], [6.113, 4.118, 5.497], [5.521, 6.951, 4.823], [0.859, 7.108, 9.023], [1.691, 2.803, 9.894], [9.843, 9.967, 3.564], [4.596, 9.551, 4.92], [4.171, 4.04, 10.71], [10.854, 9.877, 9.367], [9.844, 2.978, 0.139], [2.053, 3.669, 2.421], [10.689, 4.793, 3.431], [8.358, 5.809, 6.555]], "Sn": [[1.117, 8.391, 10.458], [3.551, 3.022, 8.999], [8.809, 9.099, 5.264], [6.683, 8.15, 8.207], [7.966, 1.176, 7.305], [8.295, 1.904, 0.536], [0.145, 10.696, 2.078], [5.752, 8.502, 3.608], [6.95, 4.529, 7.199], [3.229, 0.062, 0.712], [5.953, 0.472, 9.808], [1.293, 5.675, 2.365], [1.766, 1.452, 6.499], [3.235, 2.482, 3.617], [0.934, 2.842, 0.945], [9.286, 5.419, 4.771], [7.177, 2.941, 4.216], [7.408, 5.946, 1.788], [5.658, 5.194, 9.965]], "Zn": [[9.559, 5.005, 10.672], [9.872, 7.799, 2.49], [0.936, 7.519, 5.308], [3.982, 6.545, 1.279], [0.008, 10.022, 7.412], [2.514, 8.281, 2.782], [10.281, 3.385, 7.528], [4.191, 7.945, 6.056], [5.683, 8.58, 0.574], [5.855, 10.575, 5.884], [3.32, 9.787, 8.304], [1.303, 5.195, 9.513], [8.149, 0.104, 2.946], [5.063, 3.009, 1.304], [10.76, 2.908, 4.167], [0.667, 1.009, 9.475]]}}, "structure_relaxed_by_dft": {"cubic_cell_side_angstrom": 10.834, "positions_angstrom": {"In": [[8.921, 9.553, 10.187], [9.962, 6.699, 7.764], [4.8, 5.199, 4.026], [2.09, 4.928, 6.289]], "O": [[6.969, 7.898, 2.002], [8.598, 7.871, 8.882], [7.839, 1.978, 2.55], [6.283, 6.148, 8.243], [2.014, 7.147, 0.931], [5.22, 10.483, 0.701], [2.057, 10.03, 2.228], [1.932, 10.381, 7.137], [9.261, 6.351, 1.233], [3.397, 2.145, 7.203], [5.036, 6.949, 10.526], [4.352, 8.436, 2.183], [2.733, 4.749, 8.266], [0.048, 1.805, 2.567], [3.312, 4.015, 4.887], [4.747, 8.695, 7.802], [0.068, 1.511, 7.748], [0.788, 3.188, 5.941], [5.235, 2.917, 3.287], [8.878, 7.342, 4.166], [7.002, 1.34, 5.456], [2.172, 1.126, 4.546], [8.178, 0.767, 9.457], [6.374, 2.126, 0.086], [2.764, 9.466, 10.171], [3.111, 6.152, 3.038], [9.005, 3.333, 5.061], [0.081, 5.774, 6.03], [5.572, 3.695, 8.503], [0.775, 7.465, 3.348], [5.473, 5.295, 1.955], [7.171, 8.911, 6.465], [10.5, 8.916, 0.945], [6.753, 9.349, 9.85], [6.13, 0.493, 7.777], [9.243, 10.739, 6.447], [10.378, 8.391, 6.352], [8.943, 0.078, 1.078], [7.419, 4.843, 0.008], [3.954, 1.005, 9.671], [10.237, 4.846, 8.787], [7.721, 4.864, 3.434], [7.218, 9.783, 4.056], [1.121, 0.754, 0.458], [8.261, 3.084, 7.727], [0.727, 4.849, 0.557], [3.5, 1.717, 1.724], [2.614, 6.921, 5.929], [6.092, 4.117, 5.479], [5.514, 6.955, 4.833], [0.854, 7.087, 8.997], [1.701, 2.773, 9.862], [9.833, 9.961, 3.578], [4.577, 9.557, 4.909], [4.154, 4.017, 10.69], [0.001, 9.85, 9.347], [9.855, 2.955, 0.123], [2.055, 3.673, 2.424], [10.658, 4.786, 3.417], [8.324, 5.805, 6.543]], "Sn": [[1.122, 8.366, 10.432], [3.547, 2.999, 8.969], [8.789, 9.084, 5.251], [6.655, 8.129, 8.195], [7.977, 1.174, 7.292], [8.285, 1.918, 0.522], [0.146, 10.669, 2.078], [5.739, 8.499, 3.613], [6.926, 4.517, 7.185], [3.229, 0.028, 0.739], [5.949, 0.469, 9.785], [1.286, 5.667, 2.357], [1.741, 1.444, 6.471], [3.227, 2.475, 3.607], [0.963, 2.823, 0.938], [9.264, 5.412, 4.763], [7.16, 2.938, 4.2], [7.389, 5.926, 1.776], [5.64, 5.164, 9.945]], "Zn": [[9.545, 4.981, 10.639], [9.823, 7.788, 2.479], [0.925, 7.495, 5.291], [3.972, 6.545, 1.277], [0.023, 9.974, 7.397], [2.517, 8.247, 2.815], [10.251, 3.394, 7.478], [4.156, 7.968, 6.069], [5.689, 8.576, 0.583], [5.828, 10.583, 5.889], [3.354, 9.907, 8.326], [1.31, 5.181, 9.494], [8.134, 0.117, 2.932], [5.055, 2.99, 1.307], [10.725, 2.903, 4.146], [0.628, 1.01, 9.455]]}}, "run_times": ["r²SCAN response to a field in our DFT code, 4 runs (99 to 104 atoms): 31 to 35 s each on one H100."]}